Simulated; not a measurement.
{"formula": "LaPuH2Cl4", "space_group": "P-6m2", "property": "magnetic ground state among collinear orders", "method": {"name": "r²SCAN+rVV10", "program": "dft", "known_error": "On compounds of Ce, Yb and the actinides in our tests, it told rightly whether a magnet has a net moment or is an antiferromagnet in 29 of 41, and gave moments to 30 of 43 that have no magnetic order."}, "notes": ["The moments are spins alone, and a site's is that within a sphere whose radius is about 0.4 of its atom's shortest bond.", "The values with spin–orbit coupling rest on a further run, with no atom moved and the spins started along c. All the others leave it out. A small change in an actinide's spin doesn't show that the coupling matters little.", "A partly filled 5f shell has several states in r²SCAN, and a calculation can end in one that is up to 0.1 eV per atom above the lowest, with another gap and another ranking of the magnetic orders.", "The moments on plutonium are the spins alone, without the orbital moment, which opposes the spin and is usually as large or larger. The real moments on plutonium, and their order, may be quite different, or they may vanish. With five 5f electrons plutonium's real moment is about 1 μB at most, and with six it is zero, so a larger spin here doesn't mean a larger real moment.", "r²SCAN puts the filled 5f levels of plutonium too high and the empty ones too low, so the real gap may be much wider than r²SCAN's, as it was by 1.5 to 2 eV in our tests of three dioxides.", "With spin–orbit coupling a gap in r²SCAN+rVV10 is usually too narrow, so it needn't be nearer the real one than the gap without."], "caution": "Some of these results are doubtful; see the notes after them.", "structure": {"cell": {"a": 3.959, "c": 12.826}, "sites": [["La", "1a", 0, 0, 0], ["Pu", "1b", 0, 0, 0.5], ["H", "1c", "1/3", "2/3", 0], ["H", "1f", "2/3", "1/3", 0.5], ["Cl", "2h", "1/3", "2/3", 0.3652], ["Cl", "2i", "2/3", "1/3", 0.1408]], "relaxed_in": "r²SCAN+rVV10", "starting_structure": "a calculated one from the Open Quantum Materials Database"}, "values": {"magnetic_order": "antiferromagnetic", "kind_of_order_is_decided_in_this_method": false, "net_moment_μB_per_formula_unit": 0.0, "site_moments_μB": {"Pu": [4.34, -4.34]}, "with_spin_orbit": {"sizes_of_spin_moments_μB": {"Pu": 4.16}}, "without_it_on_the_same_k_points": {"sizes_of_spin_moments_μB": {"Pu": 4.34}}, "list_of_orders": [{"order": "the ground state's order (spins opposed in 2/3 of the Pu–Pu pairs at 3.96 Å, 1/3 at 6.87 Å and all at 12.85 Å)", "energy_meV_per_magnetic_atom": -293}, {"order": "spins opposed in 2/3 of the Pu–Pu pairs at 3.96 Å, 2/3 at 6.87 Å and all at 12.85 Å", "energy_meV_per_magnetic_atom": -293}, {"order": "spins opposed in 2/3 of the Pu–Pu pairs at 3.96 Å, 2/3 at 6.87 Å and none at 12.85 Å", "energy_meV_per_magnetic_atom": -293}, {"order": "spins opposed in none of the Pu–Pu pairs at 3.96 Å, none at 6.87 Å and all at 12.85 Å", "energy_meV_per_magnetic_atom": -187}, {"order": "parallel spins", "energy_meV_per_magnetic_atom": 0}]}, "ground_state": {"method": "r²SCAN+rVV10", "program": "dft", "energy_above_hull_meV_per_atom": 40}, "notes_on_the_results": {"notes": ["By their coarse meshes of k-points, the list's energies can be several meV off.", "The magnetic order is undecided, since the states that were compared may fill their orbitals differently. The values are for the one that ends lowest. Spins are opposed in 2/3 of the Pu–Pu pairs at 3.96 Å.", "This is the lowest state found from five collinear starts. The list's distances and energies, per Pu, are from rougher runs with fewer k-points, on the structure relaxed from parallel spins. With the two compared states relaxed and with the full k-points, this state lies 295 meV per Pu below parallel spins. In the list, the state at −187 is a metal.", "Started afresh as the opposed orders were, parallel spins lie at −286 meV per Pu too, with another filling of the orbitals. So the differences from parallel spins in the list aren't couplings of the spins, and the order is in doubt."]}}